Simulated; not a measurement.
{"material": "amorphous Al₀.₉Ga₀.₁O₁.₅ on GaN", "family": "amorphous insulators on GaN and silicon carbide", "design": {"channel": "GaN", "host": "Al", "guest": "Ga", "share": 0.1, "nitrogen": 0}, "what": "one periodic stack of amorphous Al₀.₉Ga₀.₁O₁.₅ and GaN(0001), with two interfaces", "formula": "Al47Ga125H18N120O87", "method": "Quenched from the melt with the learned potential PET-MAD, and partly relaxed in r²SCAN with the channel's inner planes held. The barriers use this stack's line-up, HSE06 edges for the channel, and dielectric-dependent PBE0 edges for the vibrating glass. The channel is two mirrored halves, whose backs are capped with hydrogen and face each other across a gap.", "check_against_measurements": {"summary": "Barriers for holes were compared with 18 photoemission values from three groups, mostly of simple oxides on GaN. A change of insulator within one group's values was 0.63 eV off, against 1.03 eV for predicting no change, but among the metal oxides alone it was hardly better than predicting no change. Barriers for electrons failed the same check (1.6 eV off, no better than no change), and oxynitrides, the interface's own dipole and the other properties are unchecked.", "properties": {"barrier for holes": {"bar": "missed, with an error in a change of 0.63 eV, where 0.5 was allowed and predicting no change gives 1.03", "least_change_taken_as_resolved": "0.65 eV"}}, "failed": {"barrier for electrons": "an error in a change of 1.63 eV, against a bar of 0.50 and 1.60 for predicting no change"}}, "known_limit": "Against 12 measured cases on GaN and SiC, ten of this method's conduction edges were within about 0.8 eV, as often high as low. MgO's was about 3 eV too low, and that of an oxide of Al and Ti 1.5 eV too high. So a change in the barrier for electrons between insulators was no better than predicting none.", "caveats": ["By our own rule, a cell is partly crystallised if its cations' strongest Bragg peak is over half a perfect crystal's. Glassy ones have 0.15 to 0.4 of it, and some lie between.", "The hybrid's gaps of these glasses can miss those of real films by about 2 eV either way. Silica's is 9.9 eV against a measured 8.9 (Afanas'ev and Stesmans, 2000), and MgO's barriers on GaN are 2.3 eV for holes and 0.1 for electrons, against a measured 1.2 and 2.8 (Supardan and colleagues, 2019)."], "against_photoemission": "This very pair wasn't compared. In the check's Al₂O₃ on GaN, the insulator's conduction edge over the channel's valence edge is 0.13 eV above the median of 3 series of measurements (whose values span 0.8 eV), and the barrier for holes is within 0.1 eV of the median of 2 series of measurements (whose values span 0.8 eV). This design may miss by another amount.", "quench_ps": 13.8, "partly_crystallised": false, "strongest_bragg_peak_of_the_cations": 0.204, "barriers_ev": {"electrons": 2.213, "holes": 1.429}, "r2scan_gap_at_one_k_point_ev": 1.67, "largest_force_left_ev_angstrom": 0.118, "structure_from_learned_potential": {"lattice_angstrom": [[9.567, 5.524, 0.0], [-9.567, 5.524, 0.0], [0.0, 0.0, 45.812]], "sites_fractional": [["Ga", 0.9999, 0.5035, 0.61], ["Ga", 0.1711, 0.8382, 0.6096], ["Ga", 0.0008, 0.0096, 0.6125], ["Ga", 0.1688, 0.3353, 0.6106], ["Ga", 0.333, 0.6627, 0.6113], ["Ga", 0.3351, 0.1719, 0.61], ["Ga", 0.4994, 0.5044, 0.612], ["Ga", 0.6719, 0.8378, 0.6141], ["Ga", 0.4976, 0.0049, 0.6128], ["Ga", 0.6729, 0.3395, 0.6137], ["Ga", 0.8308, 0.6647, 0.6118], ["Ga", 0.8293, 0.1636, 0.6132], ["N", 0.1691, 0.6688, 0.597], ["N", 0.3355, 0.0052, 0.5968], ["N", 0.1671, 0.1683, 0.5967], ["N", 0.3347, 0.5008, 0.5965], ["N", 0.5016, 0.8363, 0.6011], ["N", 0.5063, 0.3399, 0.5995], ["N", 0.667, 0.6709, 0.5983], ["N", 0.8321, 0.0014, 0.5979], ["N", 0.6665, 0.1702, 0.5988], ["N", 0.8333, 0.5017, 0.5971], ["N", 0.9993, 0.8372, 0.6005], ["N", 0.9973, 0.3325, 0.5997], ["Ga", 0.1673, 0.6667, 0.5549], ["Ga", 0.3343, 0.0008, 0.5549], ["Ga", 0.1664, 0.1665, 0.555], ["Ga", 0.3338, 0.5001, 0.5548], ["Ga", 0.5008, 0.834, 0.5567], ["Ga", 0.5017, 0.3347, 0.5561], ["Ga", 0.6665, 0.6675, 0.5559], ["Ga", 0.8328, 1.0, 0.5557], ["Ga", 0.6668, 0.1675, 0.5562], ["Ga", 0.8326, 0.4997, 0.5551], ["Ga", 0.9994, 0.8341, 0.5562], ["Ga", 0.9992, 0.3325, 0.556], ["N", 0.0, 0.5, 0.5418], ["N", 0.1667, 0.8333, 0.5418], ["N", 0.0, 0.0, 0.5418], ["N", 0.1667, 0.3333, 0.5418], ["N", 0.3333, 0.6667, 0.5418], ["N", 0.3333, 0.1667, 0.5418], ["N", 0.5, 0.5, 0.5418], ["N", 0.6667, 0.8333, 0.5418], ["N", 0.5, 0.0, 0.5418], ["N", 0.6667, 0.3333, 0.5418], ["N", 0.8333, 0.6667, 0.5418], ["N", 0.8333, 0.1667, 0.5418], ["Ga", 0.0, 0.5, 0.4991], ["Ga", 0.1667, 0.8333, 0.4991], ["Ga", 0.0, 0.0, 0.4991], ["Ga", 0.1667, 0.3333, 0.4991], ["Ga", 0.3333, 0.6667, 0.4991], ["Ga", 0.3333, 0.1667, 0.4991], ["Ga", 0.5, 0.5, 0.4991], ["Ga", 0.6667, 0.8333, 0.4991], ["Ga", 0.5, 0.0, 0.4991], ["Ga", 0.6667, 0.3333, 0.4991], ["Ga", 0.8333, 0.6667, 0.4991], ["Ga", 0.8333, 0.1667, 0.4991], ["N", 0.1667, 0.6667, 0.4851], ["N", 0.3333, 1.0, 0.4851], ["N", 0.1667, 0.1667, 0.4851], ["N", 0.3333, 0.5, 0.4851], ["N", 0.5, 0.8333, 0.4851], ["N", 0.5, 0.3333, 0.4851], ["N", 0.6667, 0.6667, 0.4851], ["N", 0.8333, 1.0, 0.4851], ["N", 0.6667, 0.1667, 0.4851], ["N", 0.8333, 0.5, 0.4851], ["N", 0.0, 0.8333, 0.4851], ["N", 1.0, 0.3333, 0.4851], ["Ga", 0.1667, 0.6667, 0.4424], ["Ga", 0.3333, 1.0, 0.4424], ["Ga", 0.1667, 0.1667, 0.4424], ["Ga", 0.3333, 0.5, 0.4424], ["Ga", 0.5, 0.8333, 0.4424], ["Ga", 0.5, 0.3333, 0.4424], ["Ga", 0.6667, 0.6667, 0.4424], ["Ga", 0.8333, 1.0, 0.4424], ["Ga", 0.6667, 0.1667, 0.4424], ["Ga", 0.8333, 0.5, 0.4424], ["Ga", 0.0, 0.8333, 0.4424], ["Ga", 1.0, 0.3333, 0.4424], ["N", 0.0, 0.5, 0.4284], ["N", 0.1667, 0.8333, 0.4284], ["N", 0.0, 0.0, 0.4284], ["N", 0.1667, 0.3333, 0.4284], ["N", 0.3333, 0.6667, 0.4284], ["N", 0.3333, 0.1667, 0.4284], ["N", 0.5, 0.5, 0.4284], ["N", 0.6667, 0.8333, 0.4284], ["N", 0.5, 0.0, 0.4284], ["N", 0.6667, 0.3333, 0.4284], ["N", 0.8333, 0.6667, 0.4284], ["N", 0.8333, 0.1667, 0.4284], ["Ga", 0.0, 0.5, 0.3857], ["Ga", 0.1667, 0.8333, 0.3857], ["Ga", 0.0, 0.0, 0.3857], ["Ga", 0.1667, 0.3333, 0.3857], ["Ga", 0.3333, 0.6667, 0.3857], ["Ga", 0.3333, 0.1667, 0.3857], ["Ga", 0.5, 0.5, 0.3857], ["Ga", 0.6667, 0.8333, 0.3857], ["Ga", 0.5, 0.0, 0.3857], ["Ga", 0.6667, 0.3333, 0.3857], ["Ga", 0.8333, 0.6667, 0.3857], ["Ga", 0.8333, 0.1667, 0.3857], ["N", 0.1667, 0.6667, 0.3717], ["N", 0.3333, 1.0, 0.3717], ["N", 0.1667, 0.1667, 0.3717], ["N", 0.3333, 0.5, 0.3717], ["N", 0.5, 0.8333, 0.3717], ["N", 0.5, 0.3333, 0.3717], ["N", 0.6667, 0.6667, 0.3717], ["N", 0.8333, 1.0, 0.3717], ["N", 0.6667, 0.1667, 0.3717], ["N", 0.8333, 0.5, 0.3717], ["N", 0.0, 0.8333, 0.3717], ["N", 1.0, 0.3333, 0.3717], ["H", 0.3333, 1.0, 0.3494], ["H", 0.1667, 0.1667, 0.3494], ["H", 0.3333, 0.5, 0.3494], ["H", 0.5, 0.8333, 0.3494], ["H", 0.6667, 0.6667, 0.3494], ["H", 0.6667, 0.1667, 0.3494], ["H", 0.8333, 0.5, 0.3494], ["H", 0.0, 0.8333, 0.3494], ["H", 1.0, 0.3333, 0.3494], ["Ga", 0.0049, 0.5008, 0.9986], ["Ga", 0.1688, 0.8354, 0.0019], ["Ga", 0.0026, 0.0057, 0.0041], ["Ga", 0.1598, 0.3285, 0.9962], ["Ga", 0.3289, 0.6653, 0.0003], ["Ga", 0.331, 0.1667, 0.0002], ["Ga", 0.5033, 0.4949, 0.9994], ["Ga", 0.663, 0.8271, 0.0028], ["Ga", 0.5023, 0.9964, 0.0014], ["Ga", 0.6674, 0.3308, 0.0002], ["Ga", 0.8415, 0.6749, 0.0007], ["Ga", 0.8301, 0.1633, 0.0004], ["N", 0.1659, 0.6674, 0.0151], ["N", 0.337, 0.0016, 0.0138], ["N", 0.17, 0.1738, 0.015], ["N", 0.3322, 0.4962, 0.0106], ["N", 0.4966, 0.8286, 0.0154], ["N", 0.5008, 0.3306, 0.0144], ["N", 0.6683, 0.6617, 0.0147], ["N", 0.8288, 0.9966, 0.0149], ["N", 0.6667, 0.1651, 0.0148], ["N", 0.8361, 0.502, 0.0118], ["N", 0.0042, 0.8377, 0.0155], ["N", 0.9977, 0.3312, 0.0133], ["Ga", 0.1665, 0.6665, 0.0571], ["Ga", 0.3341, 0.0007, 0.0568], ["Ga", 0.1683, 0.1692, 0.0571], ["Ga", 0.3328, 0.4988, 0.0553], ["Ga", 0.4991, 0.8327, 0.0574], ["Ga", 0.5002, 0.333, 0.0567], ["Ga", 0.6667, 0.6653, 0.057], ["Ga", 0.8323, 1.0, 0.0574], ["Ga", 0.6669, 0.1666, 0.057], ["Ga", 0.8342, 0.5002, 0.0558], ["Ga", 0.0005, 0.8335, 0.0577], ["Ga", 0.0004, 0.3334, 0.056], ["N", 0.0, 0.5, 0.0707], ["N", 0.1667, 0.8333, 0.0707], ["N", 0.0, 0.0, 0.0707], ["N", 0.1667, 0.3333, 0.0707], ["N", 0.3333, 0.6667, 0.0707], ["N", 0.3333, 0.1667, 0.0707], ["N", 0.5, 0.5, 0.0707], ["N", 0.6667, 0.8333, 0.0707], ["N", 0.5, 0.0, 0.0707], ["N", 0.6667, 0.3333, 0.0707], ["N", 0.8333, 0.6667, 0.0707], ["N", 0.8333, 0.1667, 0.0707], ["Ga", 0.0, 0.5, 0.1134], ["Ga", 0.1667, 0.8333, 0.1134], ["Ga", 0.0, 0.0, 0.1134], ["Ga", 0.1667, 0.3333, 0.1134], ["Ga", 0.3333, 0.6667, 0.1134], ["Ga", 0.3333, 0.1667, 0.1134], ["Ga", 0.5, 0.5, 0.1134], ["Ga", 0.6667, 0.8333, 0.1134], ["Ga", 0.5, 0.0, 0.1134], ["Ga", 0.6667, 0.3333, 0.1134], ["Ga", 0.8333, 0.6667, 0.1134], ["Ga", 0.8333, 0.1667, 0.1134], ["N", 0.1667, 0.6667, 0.1274], ["N", 0.3333, 1.0, 0.1274], ["N", 0.1667, 0.1667, 0.1274], ["N", 0.3333, 0.5, 0.1274], ["N", 0.5, 0.8333, 0.1274], ["N", 0.5, 0.3333, 0.1274], ["N", 0.6667, 0.6667, 0.1274], ["N", 0.8333, 1.0, 0.1274], ["N", 0.6667, 0.1667, 0.1274], ["N", 0.8333, 0.5, 0.1274], ["N", 0.0, 0.8333, 0.1274], ["N", 1.0, 0.3333, 0.1274], ["Ga", 0.1667, 0.6667, 0.1701], ["Ga", 0.3333, 1.0, 0.1701], ["Ga", 0.1667, 0.1667, 0.1701], ["Ga", 0.3333, 0.5, 0.1701], ["Ga", 0.5, 0.8333, 0.1701], ["Ga", 0.5, 0.3333, 0.1701], ["Ga", 0.6667, 0.6667, 0.1701], ["Ga", 0.8333, 1.0, 0.1701], ["Ga", 0.6667, 0.1667, 0.1701], ["Ga", 0.8333, 0.5, 0.1701], ["Ga", 0.0, 0.8333, 0.1701], ["Ga", 1.0, 0.3333, 0.1701], ["N", 0.0, 0.5, 0.184], ["N", 0.1667, 0.8333, 0.184], ["N", 0.0, 0.0, 0.184], ["N", 0.1667, 0.3333, 0.184], ["N", 0.3333, 0.6667, 0.184], ["N", 0.3333, 0.1667, 0.184], ["N", 0.5, 0.5, 0.184], ["N", 0.6667, 0.8333, 0.184], ["N", 0.5, 0.0, 0.184], ["N", 0.6667, 0.3333, 0.184], ["N", 0.8333, 0.6667, 0.184], ["N", 0.8333, 0.1667, 0.184], ["Ga", 0.0, 0.5, 0.2268], ["Ga", 0.1667, 0.8333, 0.2268], ["Ga", 0.0, 0.0, 0.2268], ["Ga", 0.1667, 0.3333, 0.2268], ["Ga", 0.3333, 0.6667, 0.2268], ["Ga", 0.3333, 0.1667, 0.2268], ["Ga", 0.5, 0.5, 0.2268], ["Ga", 0.6667, 0.8333, 0.2268], ["Ga", 0.5, 0.0, 0.2268], ["Ga", 0.6667, 0.3333, 0.2268], ["Ga", 0.8333, 0.6667, 0.2268], ["Ga", 0.8333, 0.1667, 0.2268], ["N", 0.1667, 0.6667, 0.2407], ["N", 0.3333, 1.0, 0.2407], ["N", 0.1667, 0.1667, 0.2407], ["N", 0.3333, 0.5, 0.2407], ["N", 0.5, 0.8333, 0.2407], ["N", 0.5, 0.3333, 0.2407], ["N", 0.6667, 0.6667, 0.2407], ["N", 0.8333, 1.0, 0.2407], ["N", 0.6667, 0.1667, 0.2407], ["N", 0.8333, 0.5, 0.2407], ["N", 0.0, 0.8333, 0.2407], ["N", 1.0, 0.3333, 0.2407], ["H", 0.3333, 1.0, 0.263], ["H", 0.1667, 0.1667, 0.263], ["H", 0.3333, 0.5, 0.263], ["H", 0.5, 0.8333, 0.263], ["H", 0.6667, 0.6667, 0.263], ["H", 0.6667, 0.1667, 0.263], ["H", 0.8333, 0.5, 0.263], ["H", 0.0, 0.8333, 0.263], ["H", 1.0, 0.3333, 0.263], ["O", 0.6619, 0.5064, 0.8486], ["O", 0.485, 0.6348, 0.8189], ["Al", 0.6555, 0.5305, 0.8883], ["O", 0.1073, 0.7416, 0.865], ["Al", 0.9745, 0.8942, 0.9415], ["Al", 0.1015, 0.0185, 0.8103], ["O", 0.8117, 0.1466, 0.9596], ["O", 0.6596, 0.6188, 0.7034], ["O", 0.5129, 0.7784, 0.9111], ["O", 0.1058, 0.5775, 0.9093], ["Al", 0.3276, 0.4803, 0.6707], ["Al", 0.9565, 0.1371, 0.9412], ["Al", 0.7368, 0.8627, 0.7794], ["O", 0.3188, 0.1642, 0.6497], ["O", 0.5517, 0.4828, 0.9594], ["Al", 0.0256, 0.6073, 0.7225], ["O", 0.5179, 0.5761, 0.8743], ["Al", 0.2926, 0.8338, 0.8775], ["Al", 0.9655, 0.3603, 0.8306], ["Al", 0.4126, 0.6395, 0.888], ["O", 0.4763, 0.9558, 0.8222], ["Al", 0.0862, 0.0055, 0.8807], ["O", 0.6996, 0.6873, 0.9112], ["Al", 0.3767, 0.2435, 0.789], ["Al", 0.9901, 0.784, 0.7714], ["Al", 0.538, 0.1864, 0.8916], ["O", 0.9337, 0.9966, 0.8157], ["Al", 0.1875, 0.335, 0.8172], ["O", 0.1419, 0.0007, 0.684], ["O", 0.1253, 0.1722, 0.885], ["O", 0.9351, 0.6052, 0.7565], ["O", 0.3945, 0.4468, 0.7487], ["Al", 0.6547, 0.144, 0.9437], ["Al", 0.1768, 0.6962, 0.9415], ["O", 0.1657, 0.8428, 0.9613], ["O", 0.4864, 0.4182, 0.8001], ["O", 0.0954, 0.8618, 0.7349], ["O", 0.9015, 0.434, 0.703], ["Al", 0.7787, 0.8504, 0.8932], ["O", 0.7591, 0.9735, 0.8725], ["O", 0.4111, 0.9875, 0.7577], ["O", 0.3272, 0.699, 0.9602], ["O", 0.716, 0.8373, 0.6545], ["Al", 0.8067, 0.0156, 0.8341], ["O", 0.3205, 0.181, 0.7514], ["O", 0.3745, 0.7407, 0.8612], ["Al", 0.7296, 0.401, 0.8376], ["Al", 0.9439, 0.2016, 0.7696], ["Al", 0.504, 0.0094, 0.7241], ["O", 0.2874, 0.6129, 0.6506], ["Ga", 0.3115, 0.0108, 0.6697], ["Ga", 0.1008, 0.4219, 0.9272], ["O", 0.3808, 0.5832, 0.7031], ["O", 0.85, 0.7334, 0.9609], ["Al", 0.909, 0.0144, 0.7335], ["Al", 0.1934, 0.5862, 0.785], ["O", 0.1741, 0.6057, 0.7471], ["Al", 0.499, 0.5001, 0.8384], ["O", 0.7179, 0.3422, 0.6547], ["Al", 0.8388, 0.2617, 0.7168], ["O", 0.8864, 0.9131, 0.7017], ["O", 0.6547, 0.1582, 0.7068], ["O", 0.9558, 0.2466, 0.9102], ["O", 0.4938, 0.8506, 0.72], ["Al", 0.4663, 0.7871, 0.824], ["O", 0.2061, 0.1962, 0.8013], ["O", 0.4561, 0.1182, 0.9257], ["O", 0.1744, 0.9296, 0.7853], ["O", 0.5352, 0.9798, 0.961], ["O", 0.9456, 0.6736, 0.6954], ["Al", 0.4478, 0.5433, 0.784], ["O", 0.0006, 0.0731, 0.6506], ["O", 0.3657, 0.0224, 0.7077], ["O", 0.2615, 0.4747, 0.791], ["O", 0.8797, 0.1302, 0.7054], ["O", 0.0293, 0.5035, 0.8015], ["O", 0.1092, 0.303, 0.9561], ["O", 0.1174, 0.3864, 0.8488], ["O", 0.877, 0.9621, 0.9221], ["O", 0.6439, 0.2868, 0.9605], ["Al", 0.8558, 0.5178, 0.6719], ["O", 0.141, 0.9773, 0.8453], ["O", 0.9468, 0.7473, 0.8097], ["Al", 0.8162, 0.1547, 0.8842], ["O", 0.0036, 0.5504, 0.649], ["O", 0.1804, 0.6874, 0.6986], ["O", 0.3334, 0.1719, 0.9603], ["O", 0.2843, 0.8405, 0.9164], ["O", 0.0051, 0.2632, 0.8033], ["O", 0.775, 0.1149, 0.6528], ["O", 0.5833, 0.6987, 0.7639], ["Al", 0.0079, 0.8522, 0.7013], ["Ga", 0.3239, 0.6969, 0.7206], ["Al", 0.2527, 0.2836, 0.7354], ["O", 0.8217, 0.5554, 0.8986], ["O", 0.2678, 0.4728, 0.9025], ["Al", 0.1727, 0.6714, 0.6616], ["O", 0.1206, 0.9566, 0.9164], ["O", 0.8356, 0.1866, 0.8458], ["O", 0.7818, 0.6128, 0.6507], ["Al", 0.8851, 0.4516, 0.7778], ["O", 0.0546, 0.53, 0.9601], ["O", 0.0663, 0.1804, 0.7466], ["Al", 0.2109, 0.3433, 0.8745], ["O", 0.6823, 0.1603, 0.9048], ["O", 0.0145, 0.0349, 0.965], ["O", 0.664, 0.8908, 0.8124], ["O", 0.3944, 0.0229, 0.8719], ["Ga", 0.9752, 0.5711, 0.8836], ["O", 0.3244, 0.363, 0.8453], ["O", 0.5464, 0.3535, 0.9049], ["Al", 0.1767, 0.1725, 0.6684], ["Al", 0.0022, 0.7954, 0.845], ["Al", 0.6723, 0.6598, 0.948], ["Al", 0.4762, 0.0956, 0.8382], ["Al", 0.6653, 0.6614, 0.6674], ["O", 0.2559, 0.2982, 0.6975], ["O", 0.8849, 0.3125, 0.754], ["O", 0.4936, 0.0486, 0.6526], ["Al", 0.2803, 0.9897, 0.935], ["O", 0.7988, 0.0314, 0.7609], ["O", 0.6052, 0.2433, 0.8552], ["O", 0.8958, 0.4454, 0.8531], ["O", 0.8844, 0.863, 0.761], ["O", 0.2042, 0.336, 0.6493], ["Al", 0.3507, 0.9344, 0.7935], ["O", 0.2185, 0.839, 0.6486], ["O", 0.4076, 0.1228, 0.8066], ["Ga", 0.529, 0.6018, 0.7275], ["O", 0.6147, 0.7703, 0.964], ["O", 0.3189, 0.7523, 0.7972], ["O", 0.9166, 0.8471, 0.8726], ["Al", 0.4997, 0.2977, 0.9425], ["Al", 0.6575, 0.1674, 0.6674], ["Al", 0.2683, 0.0044, 0.7421], ["O", 0.7488, 0.3687, 0.8016], ["Al", 0.8458, 0.0125, 0.6732], ["Al", 0.4958, 0.8138, 0.9461], ["O", 0.4954, 0.5403, 0.652]]}, "structure_after_r2scan": {"lattice_angstrom": [[9.567, 5.524, 0.0], [-9.567, 5.524, 0.0], [0.0, 0.0, 45.812]], "sites_fractional": [["Ga", 0.9972, 0.5018, 0.6103], ["Ga", 0.1687, 0.8364, 0.6101], ["Ga", 0.9984, 0.0083, 0.6128], ["Ga", 0.1667, 0.3337, 0.611], ["Ga", 0.3303, 0.6604, 0.612], ["Ga", 0.3326, 0.1696, 0.6106], ["Ga", 0.4968, 0.5024, 0.6125], ["Ga", 0.6696, 0.8358, 0.6144], ["Ga", 0.4949, 0.003, 0.6134], ["Ga", 0.6704, 0.3373, 0.614], ["Ga", 0.8275, 0.6624, 0.6122], ["Ga", 0.8263, 0.1615, 0.6135], ["N", 0.1669, 0.6674, 0.5972], ["N", 0.3332, 0.0032, 0.597], ["N", 0.165, 0.1668, 0.5968], ["N", 0.3328, 0.4995, 0.5967], ["N", 0.4992, 0.8346, 0.6013], ["N", 0.5037, 0.3379, 0.5998], ["N", 0.6643, 0.669, 0.5984], ["N", 0.8299, 1.0, 0.5981], ["N", 0.6639, 0.1681, 0.5989], ["N", 0.8308, 0.4999, 0.5973], ["N", 0.9969, 0.8354, 0.6007], ["N", 0.995, 0.3309, 0.5999], ["Ga", 0.1672, 0.6667, 0.5552], ["Ga", 0.3341, 0.0008, 0.5551], ["Ga", 0.1663, 0.1664, 0.5552], ["Ga", 0.3336, 0.5, 0.5551], ["Ga", 0.5005, 0.8338, 0.557], ["Ga", 0.5015, 0.3347, 0.5564], ["Ga", 0.6661, 0.6673, 0.5561], ["Ga", 0.8326, 0.9999, 0.5559], ["Ga", 0.6664, 0.1672, 0.5563], ["Ga", 0.8323, 0.4996, 0.5553], ["Ga", 0.9991, 0.8339, 0.5565], ["Ga", 0.9989, 0.3323, 0.5563], ["N", 0.0, 0.5, 0.5418], ["N", 0.1667, 0.8333, 0.5418], ["N", 0.0, 0.0, 0.5418], ["N", 0.1667, 0.3333, 0.5418], ["N", 0.3333, 0.6667, 0.5418], ["N", 0.3333, 0.1667, 0.5418], ["N", 0.5, 0.5, 0.5418], ["N", 0.6667, 0.8333, 0.5418], ["N", 0.5, 0.0, 0.5418], ["N", 0.6667, 0.3333, 0.5418], ["N", 0.8333, 0.6667, 0.5418], ["N", 0.8333, 0.1667, 0.5418], ["Ga", 0.0, 0.5, 0.4991], ["Ga", 0.1667, 0.8333, 0.4991], ["Ga", 0.0, 0.0, 0.4991], ["Ga", 0.1667, 0.3333, 0.4991], ["Ga", 0.3333, 0.6667, 0.4991], ["Ga", 0.3333, 0.1667, 0.4991], ["Ga", 0.5, 0.5, 0.4991], ["Ga", 0.6667, 0.8333, 0.4991], ["Ga", 0.5, 0.0, 0.4991], ["Ga", 0.6667, 0.3333, 0.4991], ["Ga", 0.8333, 0.6667, 0.4991], ["Ga", 0.8333, 0.1667, 0.4991], ["N", 0.1667, 0.6667, 0.4851], ["N", 0.3333, 1.0, 0.4851], ["N", 0.1667, 0.1667, 0.4851], ["N", 0.3333, 0.5, 0.4851], ["N", 0.5, 0.8333, 0.4851], ["N", 0.5, 0.3333, 0.4851], ["N", 0.6667, 0.6667, 0.4851], ["N", 0.8333, 1.0, 0.4851], ["N", 0.6667, 0.1667, 0.4851], ["N", 0.8333, 0.5, 0.4851], ["N", 0.0, 0.8333, 0.4851], ["N", 1.0, 0.3333, 0.4851], ["Ga", 0.1667, 0.6667, 0.4424], ["Ga", 0.3333, 1.0, 0.4424], ["Ga", 0.1667, 0.1667, 0.4424], ["Ga", 0.3333, 0.5, 0.4424], ["Ga", 0.5, 0.8333, 0.4424], ["Ga", 0.5, 0.3333, 0.4424], ["Ga", 0.6667, 0.6667, 0.4424], ["Ga", 0.8333, 1.0, 0.4424], ["Ga", 0.6667, 0.1667, 0.4424], ["Ga", 0.8333, 0.5, 0.4424], ["Ga", 0.0, 0.8333, 0.4424], ["Ga", 1.0, 0.3333, 0.4424], ["N", 0.0, 0.5, 0.4284], ["N", 0.1667, 0.8333, 0.4284], ["N", 0.0, 0.0, 0.4284], ["N", 0.1667, 0.3333, 0.4284], ["N", 0.3333, 0.6667, 0.4284], ["N", 0.3333, 0.1667, 0.4284], ["N", 0.5, 0.5, 0.4284], ["N", 0.6667, 0.8333, 0.4284], ["N", 0.5, 0.0, 0.4284], ["N", 0.6667, 0.3333, 0.4284], ["N", 0.8333, 0.6667, 0.4284], ["N", 0.8333, 0.1667, 0.4284], ["Ga", 0.0, 0.5, 0.3857], ["Ga", 0.1667, 0.8333, 0.3857], ["Ga", 0.0, 0.0, 0.3857], ["Ga", 0.1667, 0.3333, 0.3857], ["Ga", 0.3333, 0.6667, 0.3857], ["Ga", 0.3333, 0.1667, 0.3857], ["Ga", 0.5, 0.5, 0.3857], ["Ga", 0.6667, 0.8333, 0.3857], ["Ga", 0.5, 0.0, 0.3857], ["Ga", 0.6667, 0.3333, 0.3857], ["Ga", 0.8333, 0.6667, 0.3857], ["Ga", 0.8333, 0.1667, 0.3857], ["N", 0.1667, 0.6667, 0.3717], ["N", 0.3333, 1.0, 0.3717], ["N", 0.1667, 0.1667, 0.3717], ["N", 0.3333, 0.5, 0.3717], ["N", 0.5, 0.8333, 0.3717], ["N", 0.5, 0.3333, 0.3717], ["N", 0.6667, 0.6667, 0.3717], ["N", 0.8333, 1.0, 0.3717], ["N", 0.6667, 0.1667, 0.3717], ["N", 0.8333, 0.5, 0.3717], ["N", 0.0, 0.8333, 0.3717], ["N", 1.0, 0.3333, 0.3717], ["H", 0.3333, 1.0, 0.3494], ["H", 0.1667, 0.1667, 0.3494], ["H", 0.3333, 0.5, 0.3494], ["H", 0.5, 0.8333, 0.3494], ["H", 0.6667, 0.6667, 0.3494], ["H", 0.6667, 0.1667, 0.3494], ["H", 0.8333, 0.5, 0.3494], ["H", 0.0, 0.8333, 0.3494], ["H", 1.0, 0.3333, 0.3494], ["Ga", 0.0081, 0.4997, 0.9986], ["Ga", 0.1714, 0.8356, 0.9997], ["Ga", 0.0037, 0.0035, 0.0031], ["Ga", 0.1649, 0.3242, 0.9946], ["Ga", 0.3311, 0.6641, 0.9993], ["Ga", 0.3343, 0.1741, 0.0007], ["Ga", 0.5023, 0.49, 0.9992], ["Ga", 0.6639, 0.8268, 0.0028], ["Ga", 0.5028, 0.9964, 0.0006], ["Ga", 0.6675, 0.3302, 0.0006], ["Ga", 0.8414, 0.6731, 0.0007], ["Ga", 0.834, 0.1637, 0.001], ["N", 0.1696, 0.6692, 0.0144], ["N", 0.3378, 0.0038, 0.0125], ["N", 0.1672, 0.1699, 0.0154], ["N", 0.333, 0.4951, 0.0103], ["N", 0.4972, 0.8288, 0.0149], ["N", 0.5067, 0.3327, 0.0161], ["N", 0.6689, 0.6617, 0.0147], ["N", 0.8309, 0.9955, 0.0147], ["N", 0.6682, 0.1638, 0.0146], ["N", 0.8385, 0.5012, 0.0117], ["N", 0.0071, 0.8365, 0.0147], ["N", 0.0023, 0.3311, 0.0132], ["Ga", 0.167, 0.6671, 0.0565], ["Ga", 0.3339, 0.0009, 0.056], ["Ga", 0.1673, 0.1687, 0.057], ["Ga", 0.3324, 0.4982, 0.055], ["Ga", 0.4989, 0.8325, 0.0571], ["Ga", 0.501, 0.3336, 0.0573], ["Ga", 0.6666, 0.6651, 0.0569], ["Ga", 0.8328, 0.9998, 0.0572], ["Ga", 0.6668, 0.1664, 0.0569], ["Ga", 0.8342, 0.5, 0.0557], ["Ga", 0.0012, 0.8337, 0.0571], ["Ga", 0.0013, 0.3333, 0.0558], ["N", 0.0, 0.5, 0.0707], ["N", 0.1667, 0.8333, 0.0707], ["N", 0.0, 0.0, 0.0707], ["N", 0.1667, 0.3333, 0.0707], ["N", 0.3333, 0.6667, 0.0707], ["N", 0.3333, 0.1667, 0.0707], ["N", 0.5, 0.5, 0.0707], ["N", 0.6667, 0.8333, 0.0707], ["N", 0.5, 0.0, 0.0707], ["N", 0.6667, 0.3333, 0.0707], ["N", 0.8333, 0.6667, 0.0707], ["N", 0.8333, 0.1667, 0.0707], ["Ga", 0.0, 0.5, 0.1134], ["Ga", 0.1667, 0.8333, 0.1134], ["Ga", 0.0, 0.0, 0.1134], ["Ga", 0.1667, 0.3333, 0.1134], ["Ga", 0.3333, 0.6667, 0.1134], ["Ga", 0.3333, 0.1667, 0.1134], ["Ga", 0.5, 0.5, 0.1134], ["Ga", 0.6667, 0.8333, 0.1134], ["Ga", 0.5, 0.0, 0.1134], ["Ga", 0.6667, 0.3333, 0.1134], ["Ga", 0.8333, 0.6667, 0.1134], ["Ga", 0.8333, 0.1667, 0.1134], ["N", 0.1667, 0.6667, 0.1274], ["N", 0.3333, 1.0, 0.1274], ["N", 0.1667, 0.1667, 0.1274], ["N", 0.3333, 0.5, 0.1274], ["N", 0.5, 0.8333, 0.1274], ["N", 0.5, 0.3333, 0.1274], ["N", 0.6667, 0.6667, 0.1274], ["N", 0.8333, 1.0, 0.1274], ["N", 0.6667, 0.1667, 0.1274], ["N", 0.8333, 0.5, 0.1274], ["N", 0.0, 0.8333, 0.1274], ["N", 1.0, 0.3333, 0.1274], ["Ga", 0.1667, 0.6667, 0.1701], ["Ga", 0.3333, 1.0, 0.1701], ["Ga", 0.1667, 0.1667, 0.1701], ["Ga", 0.3333, 0.5, 0.1701], ["Ga", 0.5, 0.8333, 0.1701], ["Ga", 0.5, 0.3333, 0.1701], ["Ga", 0.6667, 0.6667, 0.1701], ["Ga", 0.8333, 1.0, 0.1701], ["Ga", 0.6667, 0.1667, 0.1701], ["Ga", 0.8333, 0.5, 0.1701], ["Ga", 0.0, 0.8333, 0.1701], ["Ga", 1.0, 0.3333, 0.1701], ["N", 0.0, 0.5, 0.184], ["N", 0.1667, 0.8333, 0.184], ["N", 0.0, 0.0, 0.184], ["N", 0.1667, 0.3333, 0.184], ["N", 0.3333, 0.6667, 0.184], ["N", 0.3333, 0.1667, 0.184], ["N", 0.5, 0.5, 0.184], ["N", 0.6667, 0.8333, 0.184], ["N", 0.5, 0.0, 0.184], ["N", 0.6667, 0.3333, 0.184], ["N", 0.8333, 0.6667, 0.184], ["N", 0.8333, 0.1667, 0.184], ["Ga", 0.0, 0.5, 0.2268], ["Ga", 0.1667, 0.8333, 0.2268], ["Ga", 0.0, 0.0, 0.2268], ["Ga", 0.1667, 0.3333, 0.2268], ["Ga", 0.3333, 0.6667, 0.2268], ["Ga", 0.3333, 0.1667, 0.2268], ["Ga", 0.5, 0.5, 0.2268], ["Ga", 0.6667, 0.8333, 0.2268], ["Ga", 0.5, 0.0, 0.2268], ["Ga", 0.6667, 0.3333, 0.2268], ["Ga", 0.8333, 0.6667, 0.2268], ["Ga", 0.8333, 0.1667, 0.2268], ["N", 0.1667, 0.6667, 0.2407], ["N", 0.3333, 1.0, 0.2407], ["N", 0.1667, 0.1667, 0.2407], ["N", 0.3333, 0.5, 0.2407], ["N", 0.5, 0.8333, 0.2407], ["N", 0.5, 0.3333, 0.2407], ["N", 0.6667, 0.6667, 0.2407], ["N", 0.8333, 1.0, 0.2407], ["N", 0.6667, 0.1667, 0.2407], ["N", 0.8333, 0.5, 0.2407], ["N", 0.0, 0.8333, 0.2407], ["N", 1.0, 0.3333, 0.2407], ["H", 0.3333, 1.0, 0.263], ["H", 0.1667, 0.1667, 0.263], ["H", 0.3333, 0.5, 0.263], ["H", 0.5, 0.8333, 0.263], ["H", 0.6667, 0.6667, 0.263], ["H", 0.6667, 0.1667, 0.263], ["H", 0.8333, 0.5, 0.263], ["H", 0.0, 0.8333, 0.263], ["H", 1.0, 0.3333, 0.263], ["O", 0.65, 0.492, 0.8488], ["O", 0.4809, 0.6267, 0.8198], ["Al", 0.6503, 0.5257, 0.8888], ["O", 0.0949, 0.7342, 0.8627], ["Al", 0.963, 0.8882, 0.9402], ["Al", 0.0564, 0.9884, 0.8092], ["O", 0.811, 0.1441, 0.9604], ["O", 0.655, 0.6205, 0.7042], ["O", 0.5286, 0.7807, 0.9098], ["O", 0.0914, 0.5651, 0.9089], ["Al", 0.3238, 0.4757, 0.6717], ["Al", 0.9517, 0.1323, 0.9404], ["Al", 0.7389, 0.8719, 0.7828], ["O", 0.3127, 0.1583, 0.6501], ["O", 0.5675, 0.4928, 0.9608], ["Al", 0.018, 0.6039, 0.7229], ["O", 0.5123, 0.5676, 0.875], ["Al", 0.2856, 0.8254, 0.8716], ["Al", 0.9545, 0.3533, 0.8311], ["Al", 0.4088, 0.6312, 0.8893], ["O", 0.3952, 0.9146, 0.8325], ["Al", 0.0611, 0.9989, 0.881], ["O", 0.6951, 0.68, 0.912], ["Al", 0.3519, 0.2253, 0.7906], ["Al", 0.9852, 0.7822, 0.7698], ["Al", 0.514, 0.1816, 0.8951], ["O", 0.8826, 0.9731, 0.8129], ["Al", 0.174, 0.3218, 0.8182], ["O", 0.1378, 0.9994, 0.6849], ["O", 0.1149, 0.1673, 0.8892], ["O", 0.9261, 0.6013, 0.7572], ["O", 0.3898, 0.4482, 0.749], ["Al", 0.6606, 0.1469, 0.9457], ["Al", 0.1781, 0.6856, 0.94], ["O", 0.1738, 0.8354, 0.9585], ["O", 0.4651, 0.4006, 0.8011], ["O", 0.09, 0.8528, 0.7343], ["O", 0.8943, 0.4306, 0.7032], ["Al", 0.7468, 0.841, 0.8944], ["O", 0.7378, 0.9704, 0.8732], ["O", 0.4061, 0.9837, 0.7595], ["O", 0.3329, 0.6955, 0.9585], ["O", 0.7123, 0.8348, 0.6547], ["Al", 0.7728, 0.0094, 0.8348], ["O", 0.3058, 0.1739, 0.7524], ["O", 0.3615, 0.7166, 0.8619], ["Al", 0.7109, 0.38, 0.8385], ["Al", 0.9365, 0.2009, 0.7698], ["Al", 0.4982, 0.0046, 0.726], ["O", 0.2823, 0.6095, 0.651], ["Ga", 0.3065, 0.0068, 0.6709], ["Ga", 0.0883, 0.4129, 0.9272], ["O", 0.3771, 0.5823, 0.7034], ["O", 0.8522, 0.7335, 0.9611], ["Al", 0.9027, 0.0137, 0.7338], ["Al", 0.1859, 0.5768, 0.785], ["O", 0.1628, 0.5959, 0.7472], ["Al", 0.4872, 0.4871, 0.8392], ["O", 0.7128, 0.3382, 0.6549], ["Al", 0.8319, 0.2591, 0.7173], ["O", 0.8822, 0.9126, 0.7019], ["O", 0.6477, 0.1539, 0.7075], ["O", 0.9368, 0.2403, 0.9102], ["O", 0.4866, 0.8451, 0.7212], ["Al", 0.4457, 0.7696, 0.8248], ["O", 0.1778, 0.1718, 0.8028], ["O", 0.416, 0.1179, 0.9293], ["O", 0.1674, 0.9199, 0.7841], ["O", 0.533, 0.9794, 0.9598], ["O", 0.9383, 0.6703, 0.6955], ["Al", 0.4425, 0.5364, 0.7849], ["O", 0.997, 0.0703, 0.6509], ["O", 0.3602, 0.0167, 0.7091], ["O", 0.2526, 0.4648, 0.7924], ["O", 0.8732, 0.1287, 0.7053], ["O", 0.0225, 0.5, 0.8022], ["O", 0.0992, 0.2957, 0.9556], ["O", 0.103, 0.3719, 0.8499], ["O", 0.864, 0.9567, 0.9218], ["O", 0.6336, 0.2803, 0.9611], ["Al", 0.8501, 0.5145, 0.6722], ["O", 0.1122, 0.9743, 0.8453], ["O", 0.9449, 0.7726, 0.8093], ["Al", 0.7948, 0.1512, 0.8849], ["O", 0.9986, 0.5481, 0.6492], ["O", 0.1732, 0.6831, 0.699], ["O", 0.3413, 0.2519, 0.9659], ["O", 0.2822, 0.8186, 0.9117], ["O", 0.9924, 0.2555, 0.8041], ["O", 0.7699, 0.1117, 0.6529], ["O", 0.586, 0.697, 0.7662], ["Al", 0.0019, 0.8494, 0.7015], ["Ga", 0.3155, 0.6914, 0.7212], ["Al", 0.248, 0.284, 0.7359], ["O", 0.8171, 0.5525, 0.898], ["O", 0.2615, 0.4678, 0.9035], ["Al", 0.1677, 0.6679, 0.6621], ["O", 0.0994, 0.9331, 0.9141], ["O", 0.8165, 0.1824, 0.8463], ["O", 0.7755, 0.6091, 0.6509], ["Al", 0.8768, 0.4468, 0.7786], ["O", 0.0592, 0.526, 0.9603], ["O", 0.0602, 0.1842, 0.7465], ["Al", 0.2003, 0.3351, 0.8759], ["O", 0.6585, 0.1511, 0.9068], ["O", 0.0137, 0.0305, 0.9636], ["O", 0.6268, 0.8967, 0.8127], ["O", 0.3601, 0.0239, 0.8771], ["Ga", 0.9674, 0.5638, 0.8828], ["O", 0.3115, 0.3498, 0.8466], ["O", 0.5406, 0.353, 0.9065], ["Al", 0.1728, 0.1702, 0.6689], ["Al", 0.9824, 0.7891, 0.8465], ["Al", 0.676, 0.663, 0.9487], ["Al", 0.4348, 0.0845, 0.8421], ["Al", 0.6603, 0.6591, 0.6681], ["O", 0.2532, 0.2978, 0.6978], ["O", 0.8778, 0.3118, 0.7544], ["O", 0.4888, 0.045, 0.653], ["Al", 0.2631, 0.9562, 0.9266], ["O", 0.7914, 0.0315, 0.7608], ["O", 0.5814, 0.2257, 0.8571], ["O", 0.8813, 0.4342, 0.8534], ["O", 0.8892, 0.8731, 0.7612], ["O", 0.2016, 0.3333, 0.6495], ["Al", 0.3318, 0.9218, 0.7948], ["O", 0.2128, 0.8359, 0.6492], ["O", 0.398, 0.1131, 0.8073], ["Ga", 0.5277, 0.6079, 0.729], ["O", 0.6204, 0.7768, 0.9636], ["O", 0.3185, 0.7442, 0.7953], ["O", 0.8903, 0.8403, 0.8724], ["Al", 0.4911, 0.3063, 0.9443], ["Al", 0.6521, 0.1634, 0.668], ["Al", 0.2609, 0.9975, 0.7436], ["O", 0.7408, 0.3599, 0.8023], ["Al", 0.8418, 0.0109, 0.6735], ["Al", 0.5012, 0.8157, 0.9449], ["O", 0.4914, 0.5372, 0.6525]]}, "definitions": "The barrier for holes is the channel's valence edge less the insulator's, and that for electrons is the insulator's conduction edge less the channel's. By our own rule, the glass's valence edge passes over one filled level for every 20 anions, which in oxides usually puts it 0.2 to 0.7 eV under the highest, and with nitrogen can put it further. Its conduction edge passes over up to as many empty levels that are spread over fewer than ten atoms.", "run_times": ["r²SCAN and HSE06 on the channel's crystal (4 atoms): 11 s on 16 vCPUs (Intel Xeon).", "melt, quench and vibrations of the glass with PET-MAD, 6 runs (125 atoms): 2,882 to 3,469 s each on 4 vCPUs (AMD EPYC).", "r²SCAN relaxation of the glass in the DFT code, 6 runs (125 atoms): 82 to 259 s each on 16 vCPUs (AMD EPYC).", "levels of the glass in the DFT code, once with HSE06 and twice with dielectric-dependent PBE0, 6 runs (125 atoms): 186 to 327 s each on 16 vCPUs (AMD EPYC).", "melt and quench of the insulator on the channel with PET-MAD, 10 runs (307 atoms): 750 to 2,864 s each on 16 vCPUs (AMD EPYC, Intel Xeon).", "r²SCAN relaxation of the stack in the DFT code, 10 runs (397 atoms): 287 to 621 s each on 16 vCPUs (AMD EPYC, Intel Xeon)."]}